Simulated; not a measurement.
{"material": "Zr5Pb3", "space_group": "P6_3/mcm (193)", "method": "Plane-wave PAW DFT in our DFT code, on a perfect, fully ordered crystal, which may really be disordered, or stable only at another pressure or temperature. The main method, r²SCAN, relaxed it at 0 K within its space group, and searched its primitive cell for a lower electronic or magnetic state. Its Fermi surface is in r²SCAN, PBEsol, LAK (the meta-GGA of Lebeda, Aschebrock and Kümmel), HSE06 and r²SCAN with spin–orbit coupling, all from that structure and any moments, with no further search. Spin–orbit coupling is left out unless it's named. The interpolated bands were cut into sheets at a row of energies, for a thermal mean at 295 K, and Chambers's formula was summed over the electrons' semiclassical orbits on them, without magnetic breakdown. Except in any section on phonons, the scattering isn't calculated. Every state is assumed to have either the same mean free path λ or the same relaxation time, whose size then cancels from the weak-field Hall coefficient. In r²SCAN, PBEsol, LAK, HSE06 and r²SCAN with spin–orbit coupling the sheets are the program's coarser ones, since the run with the usual ones failed. The Hall tensors for assumed scattering in r²SCAN, PBEsol, LAK, HSE06 and r²SCAN with spin–orbit coupling, at 295 K, and any bands' parts of them, come instead from further runs, in which our own code summed the weak-field limit of Chambers's formula over the sheets' triangles, with no orbits. Those sheets were cut at the usual accuracy, though in LAK and r²SCAN with spin–orbit coupling without the program's optional refinement.", "definitions": "The Hall tensor R is that of E = (R B) × J, and is negative for electrons. Its mean is a third of its trace. The Hall density is 1/|eR|, from that mean, and counts the carriers only for a single round pocket. ρλ is the resistivity times an equal path, and its mean is that of the mean conductivity. The Hall mobility is the size of the mean R over the mean resistivity, so in an anisotropic metal it mixes directions. It's left out where the anisotropy is extreme, or puts it above the mobility for every choice of axes. The ballistic conductance is per area of the named plane. x lies along a, y in the plane of a and b, and z at right angles to both.", "tests": "Our tests, as shares of a Hall tensor's largest component (or of 0.5e-10 m³/C, if that is more), for assumed scattering: in the main method, finer meshes and sheets moved about 4,000 metals' tensors at 0 K by a median 0.3%, about one in 100 by over 10%, and the worst by 56%. Our own sum over the triangles stands in for the orbits where the usual sheets failed, where ρλ differs over tenfold between directions, or where the tensors at 0 and 295 K lie very far apart. In PBEsol, VASP with BoltzTraP2 repeated 131 cells of up to 8 atoms within a median 2.5% for equal paths and 5% for equal times, though a tenth were over about 20% off, and the worst 73%. The finer settings moved the mean transverse magnetoresistance at 100 T nm by a median 0.3% of itself and up to 20%, where it's over 0.001%. HSE06's k-mesh is twice as coarse as the others', and neither it nor the phonons' meshes were tested.", "lab_check": "Our Hall coefficients missed their lab check, which was fixed beforehand for equal paths. In 15 nonmagnetic compounds at room temperature, two of them silicides and none an aluminide, the main method's differed from the measured ones by a median 59%, with one sign wrong, and 5 of 14 elements' signs were wrong too. For equal times the compounds' differed by 57%, with no sign wrong. With the phonons' own scattering they differed by 39%, with no sign wrong, in the 14 that gave a value. Most of the measurements are of films or were read off figures, and three doubtful ones were left out. Other studies of three of our worst misses, which we looked for only afterwards, differ from those used by up to tenfold and lie nearer to ours, so these figures may overstate our errors up to twofold.", "series": ["Crystals in P6_3/mcm with 6 Pb and 4+6 X in the primitive cell: Hall coefficients", "Crystals in P6_3/mcm with 4+6 Zr and 6 X in the primitive cell: Hall coefficients"], "doubts": ["Some of these results are doubtful; see the notes after them."], "with_the_phonons'_scattering": "Its phonons weren't calculated, so its stability is unchecked too.", "Hall_coefficient_at_295_K_for_assumed_scattering_1e-10_m3_C": {"r²SCAN": {"equal_mean_free_paths": {"field along a": -2.8, "field along c": 7.53, "mean": 0.641}, "equal_relaxation_times": {"field along a": 0.436, "field along c": 13.8, "mean": 4.89}}, "PBEsol": {"equal_mean_free_paths": {"field along a": -2.7, "field along c": 7.22, "mean": 0.604}, "equal_relaxation_times": {"field along a": 0.614, "field along c": 14.4, "mean": 5.2}}, "LAK": {"equal_mean_free_paths": {"field along a": -2.78, "field along c": 6.84, "mean": 0.424}, "equal_relaxation_times": {"field along a": 0.511, "field along c": 13.4, "mean": 4.8}}, "HSE06": {"equal_mean_free_paths": {"field along a": -1.69, "field along c": 8.85, "mean": 1.82}, "equal_relaxation_times": {"field along a": 2.4, "field along c": 14.6, "mean": 6.48}}, "r²SCAN with spin–orbit coupling": {"equal_mean_free_paths": {"field along a": -2.61, "field along c": 7.98, "mean": 0.917}, "equal_relaxation_times": {"field along a": 1.44, "field along c": 13.7, "mean": 5.52}}}, "its_mean_for_equal_paths": {"sign": "All 5 methods with a value have it positive, though they share that assumption.", "range_across_methods_1e-10_m3_C": 1.4, "as_percent_of_their_mean_size": 160.0}, "from_that_mean": {"HSE06": {"sign": "as of holes", "Hall_density_1e22_per_cm3": 3.42, "Hall_density_per_atom": 0.809, "Hall_mobility_for_each_nm_of_path_cm2_V_s": 0.612}, "r²SCAN with spin–orbit coupling": {"sign": "as of holes", "Hall_density_1e22_per_cm3": 6.81, "Hall_density_per_atom": 1.61, "Hall_mobility_for_each_nm_of_path_cm2_V_s": 0.318}}, "by_band_in_r²SCAN_for_equal_paths": {"about": "The bands near the Fermi level, upwards in energy, but for those with next to no part. Two that a screw axis sticks together on a face of the zone count as one.", "bands": [{"percent_of_the_conductivity": 46.8, "part_of_the_mean_Hall_coefficient_1e-10_m3_C": 4.83}, {"percent_of_the_conductivity": 53.2, "part_of_the_mean_Hall_coefficient_1e-10_m3_C": -4.19}]}, "magnetoresistance": {"about": "The rise of the resistivity in a field, in % and to no finer than 0.001, for equal paths. It depends only on the field times the path. A mean is over fields and currents along x, y and z. These values have no lab check.", "transverse_mean": {"r²SCAN": {"100 T nm": 2.3, "1000 T nm": 58.0}, "PBEsol": {"100 T nm": 2.4, "1000 T nm": 55.0}, "LAK": {"100 T nm": 2.2, "1000 T nm": 58.0}, "HSE06": {"100 T nm": 1.9, "1000 T nm": 55.0}, "r²SCAN with spin–orbit coupling": {"100 T nm": 2.2, "1000 T nm": 58.0}}, "longitudinal_mean": {"r²SCAN": {"100 T nm": 1.1, "1000 T nm": 21.0}, "PBEsol": {"100 T nm": 1.2, "1000 T nm": 21.0}, "LAK": {"100 T nm": 1.1, "1000 T nm": 21.0}, "HSE06": {"100 T nm": 0.9, "1000 T nm": 19.0}, "r²SCAN with spin–orbit coupling": {"100 T nm": 0.97, "1000 T nm": 20.0}}, "in_r²SCAN_at_100_T_nm": {"field along x": {"current along x": 1.6, "current along y": 3.6, "current along z": 1.6}, "field along y": {"current along x": 3.7, "current along y": 1.6, "current along z": 1.6}, "field along z": {"current along x": 1.7, "current along y": 1.7, "current along z": 0.24}}}, "Fermi_surface": {"r²SCAN": {"rho_lambda_1e-16_ohm_m2": {"along a": 37.8, "along c": 19.6, "mean": 28.9}, "mean_speed_1e5_m_s": 3.42, "ballistic_conductance_1e15_S_m2": {"(0001)": 0.324, "(10-10)": 0.208, "(11-20)": 0.212, "(10-11)": 0.294}}, "PBEsol": {"rho_lambda_1e-16_ohm_m2": {"along a": 38.1, "along c": 19.3, "mean": 28.8}, "mean_speed_1e5_m_s": 3.18, "ballistic_conductance_1e15_S_m2": {"(0001)": 0.33, "(10-10)": 0.208, "(11-20)": 0.212, "(10-11)": 0.297}}, "LAK": {"rho_lambda_1e-16_ohm_m2": {"along a": 37.8, "along c": 19.9, "mean": 29.1}, "mean_speed_1e5_m_s": 3.46, "ballistic_conductance_1e15_S_m2": {"(0001)": 0.32, "(10-10)": 0.208, "(11-20)": 0.211, "(10-11)": 0.291}}, "HSE06": {"rho_lambda_1e-16_ohm_m2": {"along a": 36.8, "along c": 21.6, "mean": 29.8}, "mean_speed_1e5_m_s": 3.97, "ballistic_conductance_1e15_S_m2": {"(0001)": 0.298, "(10-10)": 0.209, "(11-20)": 0.213, "(10-11)": 0.278}}, "r²SCAN with spin–orbit coupling": {"rho_lambda_1e-16_ohm_m2": {"along a": 37.6, "along c": 19.6, "mean": 28.8}, "mean_speed_1e5_m_s": 3.35, "ballistic_conductance_1e15_S_m2": {"(0001)": 0.322, "(10-10)": 0.208, "(11-20)": 0.212, "(10-11)": 0.294}}}, "at_0_K": {"Hall_coefficient_1e-10_m3_C": {"r²SCAN": {"equal_mean_free_paths": {"field along a": -1.85, "field along c": 4.06, "mean": 0.119}, "equal_relaxation_times": {"field along a": 0.92, "field along c": 13.6, "mean": 5.16}}}, "largest_change_of_a_component_with_finer_meshes_and_sheets_in_r²SCAN": {"equal_mean_free_paths": {"1e-10_m3_C": 0.009, "percent_of_the_largest_component": 0.2}, "equal_relaxation_times": {"1e-10_m3_C": 0.012, "percent_of_the_largest_component": 0.1}}}, "copper_calculated_likewise": {"Hall_coefficient_at_295_K_1e-10_m3_C": {"with_the_phonons'_scattering": {"r²SCAN": -0.399, "PBEsol": -0.389, "RPBE": -0.477}, "equal_mean_free_paths": {"r²SCAN": -0.357, "PBEsol": -0.358, "LAK": -0.35, "HSE06": -0.375}, "equal_relaxation_times": {"r²SCAN": -0.452, "PBEsol": -0.453, "LAK": -0.444, "HSE06": -0.472}}, "transverse_magnetoresistance_at_100_T_nm_percent": {"r²SCAN": 0.027, "PBEsol": 0.027, "LAK": 0.027, "HSE06": 0.028}}, "structure_in_r²SCAN": {"conventional_cell": {"lengths_A": [8.6252, 8.6252, 5.8675], "angles_deg": [90.0, 90.0, 120.0]}, "primitive_vectors_A": [[8.6252, 0.0, 0.0], [-4.3126, 7.4697, 0.0], [0.0, 0.0, 5.8675]], "fractional_sites": [["Zr", 0.3333, 0.6667, 0.0], ["Zr", 0.6667, 0.3333, 0.5], ["Zr", 0.6667, 0.3333, 0.0], ["Zr", 0.3333, 0.6667, 0.5], ["Zr", 0.2475, 0.0, 0.25], ["Zr", 0.0, 0.2475, 0.25], ["Zr", 0.7525, 0.7525, 0.25], ["Zr", 0.7525, 0.0, 0.75], ["Zr", 0.0, 0.7525, 0.75], ["Zr", 0.2475, 0.2475, 0.75], ["Pb", 0.6097, 0.0, 0.25], ["Pb", 0.0, 0.6097, 0.25], ["Pb", 0.3903, 0.3903, 0.25], ["Pb", 0.3903, 0.0, 0.75], ["Pb", 0.0, 0.3903, 0.75], ["Pb", 0.6097, 0.6097, 0.75]]}, "notes_on_the_results": {"doubts": ["In HSE06 the program warned of a possible lower state, with a gap or unpaired spins, though true metals can get that warning too. None was searched for.", "For a field along at least one axis, the Hall coefficient's sign depends on the scattering.", "In r²SCAN its bands' parts of the mean Hall coefficient for equal paths nearly cancel, so unequal scattering could change even its sign."]}, "run_times": ["r²SCAN relaxation of the crystal, with a search for lower electronic states, in our DFT code (16 atoms): 168 s on 32 vCPUs (AMD EPYC).", "r²SCAN Fermi sheets at 295 K, with their orbits in a magnetic field, in our DFT code, in which at least one calculation stopped for want of memory: 97 s on 16 vCPUs (AMD EPYC 9755).", "r²SCAN Fermi sheets at 295 K, with their orbits in a magnetic field, in our DFT code (16 atoms): 69 s on 16 vCPUs (Intel Xeon).", "r²SCAN Fermi sheets at 0 K, with their orbits in a magnetic field, in our DFT code, 2 runs (16 atoms): 50 to 52 s each on 16 vCPUs (AMD EPYC, Intel Xeon).", "PBEsol Fermi sheets at 295 K, with their orbits in a magnetic field, in our DFT code, in which at least one calculation stopped for want of memory: 86 s on 16 vCPUs (Intel Xeon).", "PBEsol Fermi sheets at 295 K, with their orbits in a magnetic field, in our DFT code (16 atoms): 85 s on 16 vCPUs (Intel Xeon).", "LAK Fermi sheets at 295 K, with their orbits in a magnetic field, in our DFT code, in which at least one calculation stopped for want of memory: 161 s on 16 vCPUs (Intel Xeon).", "LAK Fermi sheets at 295 K, with their orbits in a magnetic field, in our DFT code (16 atoms): 86 s on 16 vCPUs (Intel Xeon).", "HSE06 Fermi sheets at 295 K, with their orbits in a magnetic field, in our DFT code, in which at least one calculation stopped for want of memory: 107 s on 16 vCPUs (AMD EPYC).", "HSE06 Fermi sheets at 295 K, with their orbits in a magnetic field, in our DFT code (16 atoms): 104 s on 16 vCPUs (Intel Xeon).", "r²SCAN with spin–orbit coupling Fermi sheets at 295 K, with their orbits in a magnetic field, in our DFT code, in which at least one calculation stopped for want of memory: 173 s on 16 vCPUs (AMD EPYC).", "r²SCAN with spin–orbit coupling Fermi sheets at 295 K, with their orbits in a magnetic field, in our DFT code (16 atoms): 329 s on 16 vCPUs (Intel Xeon).", "r²SCAN Fermi sheets at 295 K, for the sum over their triangles, in our DFT code (16 atoms): 178 s on 16 vCPUs (AMD EPYC).", "PBEsol Fermi sheets at 295 K, for the sum over their triangles, in our DFT code, 2 runs (16 atoms): 48 to 140 s each on 16 vCPUs (AMD EPYC).", "LAK Fermi sheets at 295 K, for the sum over their triangles, in our DFT code (16 atoms): 59 s on 16 vCPUs (AMD EPYC).", "HSE06 Fermi sheets at 295 K, for the sum over their triangles, in our DFT code, 2 runs (16 atoms): 87 to 274 s each on 16 vCPUs (AMD EPYC).", "r²SCAN with spin–orbit coupling Fermi sheets at 295 K, for the sum over their triangles, in our DFT code (16 atoms): 112 s on 16 vCPUs (AMD EPYC)."]}